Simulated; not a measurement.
{"property": "how strain changes a point defect's energies", "host": "fluorite-type NiSi2", "formula": "NiSi2", "defect": "Cd on a site of Ni", "symbol": "Cd_Ni", "method": "Plane-wave PAW DFT, in a supercell of 96 sites with 6×6×6 k-points, Methfessel–Paxton smearing of 0.2 eV and the defect's own symmetry, at 0 K and without vibrations, dispersion or spin–orbit coupling. It started on that site and was rattled and relaxed, and no other site was searched. PBEsol relaxed the atoms to 0.005 eV/Å without strain, and to 0.01 at each strain of the series. r²SCAN and RPBE each moved the atoms again, without strain. Each method has its own lattice and elastic constants, and its cutoff's middle is 390 eV in PBEsol, 570 eV in r²SCAN and 390 eV in RPBE. Each relaxed cell was searched for lower electronic states of that symmetry. A strained one starts from the unstrained structure and magnetic order, so another form may come lower under strain. Dipoles come from the stress less the perfect supercell's, averaged over the defect's own symmetry.", "known_error": "On about 4×4×4 k-points the main method (PBEsol, or RPBE in Fe, Co and Ni) missed 63 measured volumes of solutes and vacancies in elemental metals by just over 25% of their mean size on average, with every clear sign right, which narrowly fails a mark that was set beforehand. It was worst in iron and for both vacancies that were checked, whose contractions came out about twice the measured ones. No compound was checked. The series' departures from straight lines depend on the k-mesh, and are unsure.", "definitions": "Strain and stress are positive in tension. The conventional cell's a lies along x and its b in the plane of x and y, and tensors are listed as xx, yy, zz, yz, xz and xy. The elastic dipole is minus the formation energy's slope in the strain, with the atoms' chemical potentials fixed. The relaxation volume is that energy's slope in the pressure, where 1 Å³ is 6.24 meV/GPa. It's the crystal's change of volume at a fixed number of sites. An atom's listed neighbours are only its nearest, and may leave out bonds that are over about a tenth longer. Under biaxial strain the crystal is a film on the named plane with a free face, and under uniaxial stress a bar along the named direction with free sides, both by linear elasticity.", "notes": [], "host_crystal": {"space_group": "Fm-3m", "a_b_c_Å": {"PBEsol": [5.39, 5.39, 5.39], "r²SCAN": [5.386, 5.386, 5.386], "RPBE": [5.479, 5.479, 5.479]}, "volume_per_atom_Å3": {"PBEsol": 13.05, "r²SCAN": 13.02, "RPBE": 13.7}, "bulk_modulus_GPa": {"PBEsol": 160, "r²SCAN": 162, "RPBE": 138}, "elastic_constants_in_PBEsol_GPa": {"C11": 198, "C12": 141, "C44": 81}}, "structure_in_PBEsol": {"point_group_within_0.04_Å": "m-3m", "in_words": "One Cd has 8 Si at 2.55 Å, and lies on a site of Ni, which in the perfect crystal has 8 neighbours at a mean 2.33 Å.", "nearest_atoms_Å": ["Cd 0.00 0.00 0.00", "Si 1.47 1.47 1.47", "Si -1.47 1.47 -1.47", "Si -1.47 -1.47 1.47", "Si -1.47 -1.47 -1.47", "Si 1.47 1.47 -1.47", "Si 1.47 -1.47 1.47", "Si 1.47 -1.47 -1.47", "Si -1.47 1.47 1.47"]}, "Bader_charges_and_volumes_in_PBEsol": "Cd -0.36 e and 17.4 Å³; the perfect host's Ni -0.98 e and 13.4 Å³; the perfect host's Si +0.49 e and 12.9 Å³", "elastic_dipole_eV": {"PBEsol": [21.1, 21.1, 21.1, 0.0, 0.0, 0.0], "r²SCAN": [23.0, 23.0, 23.0, 0.0, 0.0, 0.0], "RPBE": [20.1, 20.1, 20.1, 0.0, 0.0, 0.0]}, "relaxation_volume_Å3": {"PBEsol": 21.0, "r²SCAN": 22.8, "RPBE": 23.4}, "slopes_of_the_formation_energy": {"meV_per_%_of_biaxial_strain": {"(0 0 1)": {"PBEsol": -121, "r²SCAN": -141, "RPBE": -117}}, "meV_per_%_of_strain_under_uniaxial_stress": {"[1 0 0]": {"PBEsol": -35, "r²SCAN": -42, "RPBE": -34}}}, "agreement_of_the_methods": "Each of the defect's volumes and slopes has 3 methods. Of the 3 that aren't close to zero, they agree on every sign, and their range is a median 17% of the largest size.", "series_in_PBEsol": {"hydrostatic_pressure": {"volume_change_%": [-1.5, 0.0, 1.5], "pressure_GPa": [2.49, 0.0, -2.32], "defect": {"change_in_formation_energy_meV": [320, 0, -312], "mean_distance_from_Cd_to_its_8_nearest_Si_Å": [2.537, 2.552, 2.568]}}, "biaxial_strain_on_(0 0 1)": {"strain_%": [-2.0, -1.0, 0.0, 1.0, 2.0], "stress_GPa": [-3.0, -1.44, 0.0, 1.37, 2.76], "volume_change_per_unit_strain": 0.57, "defect": {"change_in_formation_energy_meV": [150, 91, 0, -140, -294], "mean_distance_from_Cd_to_its_8_nearest_Si_Å": [2.541, 2.547, 2.552, 2.559, 2.566]}}, "uniaxial_stress_along_[1 0 0]": {"strain_%": [-1.0, 0.0, 1.0], "stress_GPa": [-0.8, 0.0, 0.81], "volume_change_per_unit_strain": 0.17, "defect": {"change_in_formation_energy_meV": [26, 0, -46], "mean_distance_from_Cd_to_its_8_nearest_Si_Å": [2.551, 2.552, 2.555]}}}, "run_times": ["PBEsol relaxation, in the DFT code (96 atoms): 99 s on 16 vCPUs (Intel Xeon).", "PBEsol relaxation and search for lower states of the perfect supercell, in the DFT code (96 atoms): 55 s on 16 vCPUs (AMD EPYC).", "PBEsol relaxation and search for lower states, in the DFT code (96 atoms): 158 s on 16 vCPUs (AMD EPYC 9755).", "PBEsol relaxations and searches for lower states under strain of the perfect supercell, in the DFT code, 3 runs (96 atoms): 97 to 246 s each on 16 vCPUs (AMD EPYC).", "PBEsol relaxations and searches for lower states under strain, in the DFT code, 3 runs (96 atoms): 229 to 523 s each on 16 vCPUs (AMD EPYC, AMD EPYC 9755, Intel Xeon).", "r²SCAN relaxation and search for lower states of the perfect supercell, in the DFT code (96 atoms): 91 s on 16 vCPUs (AMD EPYC).", "r²SCAN relaxation and search for lower states, in the DFT code (96 atoms): 305 s on 16 vCPUs (Intel Xeon).", "RPBE relaxation and search for lower states of the perfect supercell, in the DFT code (96 atoms): 55 s on 16 vCPUs (AMD EPYC).", "RPBE relaxation and search for lower states, in the DFT code (96 atoms): 154 s on 16 vCPUs (AMD EPYC 9755)."]}